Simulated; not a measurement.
{"property": "hyperfine couplings of a paramagnetic defect, as ESR and ENDOR would see them", "host": "crystalline InGaZnO₄, with Ga and Zn ordered in rows", "formula": "InGaZnO4", "defect": "a vacancy of Ga", "symbol": "v_Ga", "charge": 0, "spin_S": "1/2", "method": "Every coupling is calculated by DFT, and not measured, in the plane-wave PAW program VASP 6.6.1 (a patched build), with the tensors as in Szász, Hornos, Marsman and Gali (Phys. Rev. B 88, 075202). Each is under its method's name: the screened hybrid HSE06; DD-PBE0, an unscreened hybrid with a share of 1/ε∞ = 0.247 of exact exchange (with ε∞ from r²SCAN in our DFT code); the meta-GGA r²SCAN; or the GGA PBEsol. With less exact exchange a trapped carrier tends to spread further. The cell has 168 sites, on r²SCAN's lattice from our DFT code, with the Γ point alone, a cutoff of 405 eV and the PAW files Ga_d_GW, In_d, O and Zn_GW. The starting structure and the spin came from an earlier search over sites, shapes and spins, in r²SCAN and HSE06 in our DFT code. HSE06 relaxed it at that spin, aiming at forces under 0.05 eV/Å. Each method was then made self-consistent at that one structure and spin, from HSE06's orbitals. The contact term includes VASP's perturbative term for the core's polarisation at O, which VASP finds with a GGA's potential in every method. It leaves out the frozen core's polarisation at Ga, In and Zn. The calculation is scalar-relativistic, with no spin–orbit coupling, and so has no g shift and no orbital term. It has no vibrations either. Nuclear spins, moments and abundances are from EasySpin's table, after Stone (IAEA INDC(NDS)-0658 and 0650). For Zn the quadrupole moment is from Stone's later table (INDC(NDS)-0833).", "lab_check": "For nuclei other than transition-metal guests' own, the method passed its check against 73 measured couplings of 45 centres: HSE06's median error in a coupling's size was 7%, with 65 within 30%. DD-PBE0's was 7%, r²SCAN's 10% and PBEsol's 19%. HSE06's median error in 16 measured quadrupole couplings' sizes was 8%, and 58 of 71 centres had the point group of their source's model. Signs weren't checked, and many of the measured values were read from abstracts or from others' tables. Another 8 measured centres have no finished calculation.", "known_error": "In tests in HSE06 on a few centres, the largest coupling of the atom with the most spin changed by up to 7% in a cell twice as large (5 centres, in SiC, AlN, Si₃N₄ and HfO₂), by up to 3% with a higher cutoff and finer grids (9 centres), and by under 1% when relaxed further (10). In the first two of those tests, weaker couplings changed by up to 11% and 6%. All of those were at the Γ point. For five more centres in smaller cells of InGaZnO₄, In₂O₃ and ZnO, three of them at a mean-value point, the higher cutoff and finer grids changed none by over 4%. In narrower gaps the spin reaches further, and the errors are larger: for Se⁺ in Si, in PBEsol, 512 sites on a mesh changed the nearest Si's coupling by about 20%, and a weaker one by over a factor of two. Each PAW file was tested on a few small radicals or free ions, against all-electron X2C in PySCF in the same functional, with the coupling's operator by our own code. Each isotope below has VASP's error in a for the worst test with s-like spin, and for the worst with pure p or d spin, whose a comes from polarisation alone, where there was such a test. Those errors are percentages of the all-electron HSE06 value, and a positive one lies on the side away from zero. With p or d spin, much of r²SCAN's and PBEsol's difference from HSE06 in a is this error in the core's treatment, so b and the atoms' spins compare the functionals more fairly. The field gradients weren't tested in that way. Quadrupole couplings of B, Zn, Ga, Ge and In may be somewhat off. Searching 61 defects again, with three times the random moves, found a lower state at 7 of their 183 stable charges (4%).", "definitions": "Couplings are for H = S·A·I, with the state's whole spin S, and include the sign of the isotope's magnetic moment. The isotropic part a is the contact term. The axial part b is half of the dipolar principal value of largest size, so an axial tensor has a + 2b along its axis and a − b across it. At g = 2, 28.0 MHz splits a line by 1 mT. Vzz is the electric field gradient's principal value of largest size, and η is |Vxx − Vyy|/|Vzz|. In the methods other than HSE06, b and Vzz are from the principal values whose axes lie nearest to HSE06's. An atom's spin is the net spin, in electrons, of all the space that is nearer to it than to any other atom, so a vacancy's is shared among its neighbours. The parts by angular momentum are those within its PAW sphere, which misses much of a diffuse orbital and can take in some of a neighbour's. Places are in Å from the defect's middle. They and the axes are in the Cartesian frame of the primitive cell below. A small v is a vacancy.", "notes": ["The search left doubts about this state, such as whether the rearranged host holds its carrier as much as the defect does, or whether it's the lowest."], "structure_in_HSE06": {"in_words": "One O lies between the sites, with 1 O at 1.32 Å and 1 In at 2.34 Å. A 4-fold site of O is empty, 1.09 Å from the O. A 5-fold site of Ga is empty, 1.44 Å from the O. The two empty sites are 1.94 Å apart. A host's atom between the sites, with an empty site beside it, has sometimes just swung aside, with its bonds whole.", "atoms_as_element_x_y_z_spin": ["O 0.43 0.31 0.15 0.52", "O 1.21 0.67 -0.85 0.41", "O -0.19 -2.28 -1.36 0.01", "O -2.07 0.96 -1.40 0.00", "In 1.59 0.87 2.11 0.01", "In -1.99 0.88 2.12 0.00", "In -0.21 -2.21 2.14 0.00", "O -0.14 -0.10 -3.53 0.01", "O -0.21 1.66 2.92 0.01", "O 1.36 -1.07 2.95 0.00", "O 1.52 2.74 1.01 0.02", "O -1.79 -1.06 3.06 0.00", "Zn 1.40 2.81 -0.97 0.01", "O 3.17 -0.13 1.06 0.00", "Zn 3.12 -0.23 -0.92 0.00", "Zn -0.24 -2.04 -3.39 0.00", "Zn -1.87 0.78 -3.40 0.00"]}, "spin_on_all_atoms_by_element": {"HSE06": {"Ga": 0.0, "In": 0.01, "O": 0.98, "Zn": 0.01}, "DD-PBE0": {"Ga": 0.0, "In": 0.01, "O": 0.98, "Zn": 0.01}, "r²SCAN": {"Ga": 0.0, "In": 0.01, "O": 0.97, "Zn": 0.02}, "PBEsol": {"Ga": 0.0, "In": 0.01, "O": 0.96, "Zn": 0.03}}, "isotopes": {"¹⁷O": {"I": "5/2", "γ/2π_MHz/T": -5.774, "Q_barn": -0.0256, "natural_abundance_percent": 0.038, "tests_on_radicals": {"with s-like spin": {"all_electron_a_in_HSE06_MHz": -275, "VASP's_error_percent": {"HSE06": 3, "r²SCAN": 15, "PBEsol": 6}}, "with pure p spin": {"all_electron_a_in_HSE06_MHz": -58.8, "VASP's_error_percent": {"HSE06": 5, "r²SCAN": 69, "PBEsol": 19}}, "VASP's_error_in_b_in_HSE06_percent": 2}}, "¹¹⁵In": {"I": "9/2", "γ/2π_MHz/T": 9.386, "Q_barn": 0.77, "natural_abundance_percent": 95.71, "tests_on_radicals": {"with s-like spin": {"all_electron_a_in_HSE06_MHz": 3007, "VASP's_error_percent": {"HSE06": -3, "r²SCAN": 0, "PBEsol": 1}}, "with pure p spin": {"all_electron_a_in_HSE06_MHz": -489, "VASP's_error_percent": {"HSE06": -3, "r²SCAN": 2, "PBEsol": -2}}, "VASP's_error_in_b_in_HSE06_percent": 0}}, "⁶⁷Zn": {"I": "5/2", "γ/2π_MHz/T": 2.669, "Q_barn": 0.122, "natural_abundance_percent": 4.1, "tests_on_radicals": {"with s-like spin": {"all_electron_a_in_HSE06_MHz": 577, "VASP's_error_percent": {"HSE06": -2, "r²SCAN": -1, "PBEsol": 0}}, "VASP's_error_in_b_in_HSE06_percent": 3}}, "⁶⁹Ga": {"I": "3/2", "γ/2π_MHz/T": 10.248, "Q_barn": 0.171, "natural_abundance_percent": 60.108, "tests_on_radicals": {"with s-like spin": {"all_electron_a_in_HSE06_MHz": 1783, "VASP's_error_percent": {"HSE06": -1, "r²SCAN": -3, "PBEsol": 0}}, "with pure p spin": {"all_electron_a_in_HSE06_MHz": -310, "VASP's_error_percent": {"HSE06": 22, "r²SCAN": 31, "PBEsol": 5}}, "VASP's_error_in_b_in_HSE06_percent": -2}}}, "about_the_shells": "No symmetry was imposed on the runs. The approximate point group has those of the crystal's operations that keep the nearby atoms within 0.07 Å (0.2 Å in a flexible network, if its bonds match), and the main spins and their couplings within 15%, in HSE06 or on a mesh if one was run. Spins and tensors are averaged over it, since the supercell and its k-point often have less symmetry than the defect. Where they split like nuclei by more than that, the group found is too low. A shell is the nuclei of one element that lie about as far from the defect's middle and whose principal values match within about 5% of the largest, by symmetry or by chance. Its values are their mean, and its place, neighbours and axis are those of one of them. Only the defect's own atoms, those with the most spin and the most strongly coupled are given, and none that lies nearly as close to the defect's image in the next cell. The values are for one frozen structure, whose spin can be gathered on fewer atoms than ESR finds. A real centre that hops or tunnels between like distortions shows their average, and one on another of the host's sites may differ.", "approximate_point_group": "C1", "shells": [{"nucleus": "¹⁷O", "count": 1, "role": "the defect's own and the one with the most spin in HSE06", "place_Å": "0.43 0.31 0.15", "neighbours": "1 O at 1.32 Å and 1 In at 2.34 Å", "spin_on_each_atom": {"HSE06": 0.524, "DD-PBE0": 0.524, "r²SCAN": 0.492, "PBEsol": 0.454}, "spin_in_its_sphere_in_HSE06": {"s": 0.01, "p": 0.432}, "isotropic_a_MHz": {"HSE06": -51.5, "DD-PBE0": -50.8, "r²SCAN": -76.3, "PBEsol": -28.2}, "core's_part_of_a_in_HSE06_MHz": 74.4, "axial_b_MHz": {"HSE06": -90.3, "DD-PBE0": -90.3, "r²SCAN": -85.4, "PBEsol": -75.6}, "principal_values_in_HSE06_MHz": [-232, 40.2, 37.3], "axis_of_b_in_HSE06": "0.42 0.72 0.55", "quadrupole_coupling_eQVzz/h_MHz": {"HSE06": 17.4, "DD-PBE0": 17.4, "r²SCAN": 16.9, "PBEsol": 15.9}, "η_in_HSE06": 0.69}, {"nucleus": "¹⁷O", "count": 1, "place_Å": "1.21 0.67 -0.85", "from_the_nearest_atom_with_the_most_spin_Å": 1.32, "neighbours": "1 O at 1.32 Å and 2 Zn at 2.11 to 2.15 Å", "spin_on_each_atom": {"HSE06": 0.408, "DD-PBE0": 0.408, "r²SCAN": 0.394, "PBEsol": 0.372}, "spin_in_its_sphere_in_HSE06": {"s": 0.008, "p": 0.336}, "isotropic_a_MHz": {"HSE06": -45.7, "DD-PBE0": -45.0, "r²SCAN": -63.3, "PBEsol": -24.2}, "core's_part_of_a_in_HSE06_MHz": 59.3, "axial_b_MHz": {"HSE06": -72.4, "DD-PBE0": -72.4, "r²SCAN": -69.5, "PBEsol": -63.1}, "principal_values_in_HSE06_MHz": [-190, 28.6, 24.7], "axis_of_b_in_HSE06": "0.43 0.67 0.60", "quadrupole_coupling_eQVzz/h_MHz": {"HSE06": -13.9, "DD-PBE0": -13.9, "r²SCAN": -13.9, "PBEsol": -13.2}, "η_in_HSE06": 0.88}, {"nucleus": "¹¹⁵In", "count": 1, "place_Å": "1.59 0.87 2.11", "from_the_nearest_atom_with_the_most_spin_Å": 2.34, "neighbours": "6 O at 2.12 to 2.34 Å", "spin_on_each_atom": {"HSE06": 0.008, "DD-PBE0": 0.008, "r²SCAN": 0.008, "PBEsol": 0.011}, "spin_in_its_sphere_in_HSE06": {"s": -0.001, "p": 0.004, "d": 0.007}, "isotropic_a_MHz": {"HSE06": -39.1, "DD-PBE0": -38.3, "r²SCAN": -48.9, "PBEsol": -15.3}, "axial_b_MHz": {"HSE06": 8.77, "DD-PBE0": 8.8, "r²SCAN": 8.5, "PBEsol": 9.74}, "principal_values_in_HSE06_MHz": [-48.5, -47.3, -21.6], "axis_of_b_in_HSE06": "0.52 0.26 0.81", "quadrupole_coupling_eQVzz/h_MHz": {"HSE06": 215, "DD-PBE0": 215, "r²SCAN": 201, "PBEsol": 196}, "η_in_HSE06": 0.41}, {"nucleus": "¹¹⁵In", "count": 1, "place_Å": "3.15 3.71 2.03", "from_the_nearest_atom_with_the_most_spin_Å": 4.74, "neighbours": "6 O at 2.13 to 2.22 Å", "spin_on_each_atom": {"HSE06": 0.0, "DD-PBE0": 0.0, "r²SCAN": 0.0, "PBEsol": 0.0}, "isotropic_a_MHz": {"HSE06": -7.07, "DD-PBE0": -6.95, "r²SCAN": -8.47, "PBEsol": -8.44}, "axial_b_MHz": {"HSE06": -0.21, "DD-PBE0": -0.21, "r²SCAN": -0.23, "PBEsol": -0.24}, "principal_values_in_HSE06_MHz": [-7.49, -6.94, -6.79], "axis_of_b_in_HSE06": "0.99 -0.02 0.13", "quadrupole_coupling_eQVzz/h_MHz": {"HSE06": 149, "DD-PBE0": 149, "r²SCAN": 142, "PBEsol": 144}, "η_in_HSE06": 0.99}, {"nucleus": "¹⁷O", "count": 1, "place_Å": "1.52 2.74 1.01", "from_the_nearest_atom_with_the_most_spin_Å": 2.8, "neighbours": "1 Zn at 1.99 Å and 3 In at 2.15 to 2.18 Å", "spin_on_each_atom": {"HSE06": 0.017, "DD-PBE0": 0.017, "r²SCAN": 0.023, "PBEsol": 0.029}, "spin_in_its_sphere_in_HSE06": {"p": 0.015}, "isotropic_a_MHz": {"HSE06": 3.3, "DD-PBE0": 3.36, "r²SCAN": 0.94, "PBEsol": 1.47}, "core's_part_of_a_in_HSE06_MHz": 2.69, "axial_b_MHz": {"HSE06": -3.71, "DD-PBE0": -3.72, "r²SCAN": -4.49, "PBEsol": -4.96}, "principal_values_in_HSE06_MHz": [7.41, 6.62, -4.12], "axis_of_b_in_HSE06": "-0.34 -0.49 0.80", "quadrupole_coupling_eQVzz/h_MHz": {"HSE06": -0.96, "DD-PBE0": -0.96, "r²SCAN": -0.99, "PBEsol": -1.02}, "η_in_HSE06": 0.63}, {"nucleus": "⁶⁷Zn", "count": 1, "place_Å": "3.12 -0.23 -0.92", "from_the_nearest_atom_with_the_most_spin_Å": 2.94, "neighbours": "5 O at 1.95 to 2.24 Å", "spin_on_each_atom": {"HSE06": 0.001, "DD-PBE0": 0.001, "r²SCAN": 0.003, "PBEsol": 0.005}, "spin_in_its_sphere_in_HSE06": {"s": -0.002, "p": -0.002, "d": 0.004}, "isotropic_a_MHz": {"HSE06": -6.37, "DD-PBE0": -6.31, "r²SCAN": -8.11, "PBEsol": -6.91}, "axial_b_MHz": {"HSE06": -0.41, "DD-PBE0": -0.41, "r²SCAN": -0.61, "PBEsol": -0.75}, "principal_values_in_HSE06_MHz": [-7.19, -6.22, -5.7], "axis_of_b_in_HSE06": "-0.36 -0.45 0.82", "quadrupole_coupling_eQVzz/h_MHz": {"HSE06": 15.7, "DD-PBE0": 15.7, "r²SCAN": 15.3, "PBEsol": 14.8}, "η_in_HSE06": 0.51}, {"nucleus": "⁶⁹Ga", "count": 1, "place_Å": "1.40 0.79 -3.71", "from_the_nearest_atom_with_the_most_spin_Å": 4.01, "neighbours": "4 O at 1.78 to 1.89 Å", "spin_on_each_atom": {"HSE06": 0.0, "DD-PBE0": 0.0, "r²SCAN": 0.0, "PBEsol": 0.0}, "isotropic_a_MHz": {"HSE06": -5.24, "DD-PBE0": -5.19, "r²SCAN": -7.09, "PBEsol": -6.42}, "axial_b_MHz": {"HSE06": 0.45, "DD-PBE0": 0.45, "r²SCAN": 0.41, "PBEsol": 0.43}, "principal_values_in_HSE06_MHz": [-5.71, -5.66, -4.35], "axis_of_b_in_HSE06": "0.05 0.07 1.00", "quadrupole_coupling_eQVzz/h_MHz": {"HSE06": -24.1, "DD-PBE0": -24.1, "r²SCAN": -22.6, "PBEsol": -21.8}, "η_in_HSE06": 0.05}, {"nucleus": "¹¹⁵In", "count": 1, "place_Å": "-0.19 3.67 1.98", "from_the_nearest_atom_with_the_most_spin_Å": 3.88, "neighbours": "6 O at 2.15 to 2.22 Å", "spin_on_each_atom": {"HSE06": 0.0, "DD-PBE0": 0.0, "r²SCAN": 0.0, "PBEsol": 0.0}, "isotropic_a_MHz": {"HSE06": -3.5, "DD-PBE0": -3.41, "r²SCAN": -3.98, "PBEsol": -3.2}, "axial_b_MHz": {"HSE06": 0.31, "DD-PBE0": 0.31, "r²SCAN": 0.36, "PBEsol": 0.43}, "principal_values_in_HSE06_MHz": [-3.87, -3.76, -2.87], "axis_of_b_in_HSE06": "-0.43 0.78 0.46", "quadrupole_coupling_eQVzz/h_MHz": {"HSE06": 191, "DD-PBE0": 191, "r²SCAN": 182, "PBEsol": 187}, "η_in_HSE06": 0.32}], "agreement_between_methods": {"about": "Each is against HSE06. The overlap is 1 − Σ|s − s′|/Σ(|s| + |s′|) over all atoms, and is 1 where their spins are the same. The counts and the mean are over the shells above that have a principal value of 5 MHz or more in HSE06, and the mean is of the changes' sizes, in the principal value whose axis lies nearest to that of HSE06's largest. DD-PBE0 has nearly HSE06's share of exact exchange in this host, so their agreement is little test.", "DD-PBE0": {"overlap_of_the_atoms'_spins": 1.0, "shells_with_the_same_sign_of_a": "7 of 7", "same_strongest_shell": true, "mean_change_in_the_largest_principal_value_percent": 1}, "r²SCAN": {"overlap_of_the_atoms'_spins": 0.95, "shells_with_the_same_sign_of_a": "7 of 7", "same_strongest_shell": true, "mean_change_in_the_largest_principal_value_percent": 20}, "PBEsol": {"overlap_of_the_atoms'_spins": 0.89, "shells_with_the_same_sign_of_a": "7 of 7", "same_strongest_shell": true, "mean_change_in_the_largest_principal_value_percent": 23}}, "host_crystal": {"space_group": "P2/m", "primitive_cell_Å": ["6.6346 0.0248 0.0275", "-1.6479 2.8543 0.0000", "1.6985 0.9806 8.6074"], "supercell_matrix": [[-2, -3, 1], [0, 3, -1], [-1, -3, -1]], "nearest_image_Å": 13.2}, "run_times": ["a rough start in PBEsol or PBEsol+U, an HSE06 relaxation, and the couplings in HSE06 and then in the three other methods, in VASP (167 atoms): 14,616 s on 32 vCPUs (Intel Xeon)."]}